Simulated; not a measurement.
{"formula": "Mg3Ag2Ga", "space_group": "P4/mmm", "property": "orbital make-up of the electronic states", "method": {"name": "r²SCAN, with Löwdin's projections of the states", "program": "our DFT code", "known_error": "In our tests on 61 crystals, our DFT code and VASP agreed within 0.05 eV on a centre and 1 point on a share nine times in ten, but another choice of orbitals often changes a share by 10 to 60% of itself, and typically moves a centre by 0.1 eV, or by 0.3 for an early metal's d and 0.7 for a metal's p."}, "notes": ["Our DFT code projects the states on free atoms' orbitals, made orthogonal by Löwdin's method, and our own script averages over energy, so counts and shares are approximate.", "A shell's centre is the mean energy of the middle 80% of its filled states, over all its element's atoms, and its marks are the means around their 10% and 90% points. Its count includes its share of the bonds, so a formally empty shell has one too.", "Energies are from the Fermi level, and states are counted down to −12 eV, or −17 for Ga 4s and Ga 4p. A shell may have gaps between its marks, so its centre is a mean and needn't be a level. Weight in a distant band can pull a mark far out, and the centre too.", "Densities of states are of both spins, and are converged to about 5%, except beside narrow peaks and in dips. Those at the Fermi level are averaged over about 0.1 eV, so beside a steep edge they take in its tail."], "caution": "Some of these results are doubtful; see the notes after them.", "values": {"filled_shells": {"Ag 4d": {"electrons_per_atom": 9.9, "centre_eV": -5.43, "lower_mark_eV": -6.0, "upper_mark_eV": -4.7}, "Ga 4s": {"electrons_per_atom": 1.6, "centre_eV": -6.14, "lower_mark_eV": -9.0, "upper_mark_eV": -1.7}, "Ga 4p": {"electrons_per_atom": 3.1, "centre_eV": -2.96, "lower_mark_eV": -6.7, "upper_mark_eV": -0.6}}, "states_at_the_fermi_level_per_eV_per_atom": 0.27, "mean_states_per_eV_per_atom_in_ranges_from_the_fermi_level": {"−1.5 to 0 eV": 0.29, "−0.3 to 0 eV": 0.28, "0 to 0.3 eV": 0.27, "0 to 1.5 eV": 0.28}, "shares_at_the_fermi_level_percent": {"Ga 4p": 29, "Ga 4s": 6, "Ag 4d": 3, "the rest": 62}, "states_at_the_fermi_level_per_eV_per_atom_of_its_element": {"Ag 4d": 0.027, "Ga 4s": 0.099, "Ga 4p": 0.46}}, "structure": {"cell": {"a": 3.351, "c": 9.717}, "sites": [["Mg", "1a", 0, 0, 0], ["Mg", "2g", 0, 0, 0.3319], ["Ag", "2h", 0.5, 0.5, 0.1662], ["Ga", "1d", 0.5, 0.5, 0.5]], "relaxed_in": "r²SCAN", "starting_structure": "a calculated one from the Alexandria database"}, "ground_state": {"method": "r²SCAN", "program": "our DFT code", "energy_above_hull_meV_per_atom": 16, "magnetic_order": "none"}, "notes_on_the_results": {"notes": ["Within 1.5 eV of the Fermi level the density of states, per eV and atom and averaged over about 0.1 eV, is highest (0.32) at the lower end of that range. Within 1.5 eV of the Fermi level it is lowest (0.26) at +0.05 eV.", "The rest of the states lies in shells that aren't named, such as most elements' outer s, or in no orbital, as between the atoms. At the Fermi level it is so large that the named shells are a poor description. Most metals' empty p shells aren't projected on, so their neighbours' counts and shares take in part of that weight."]}, "run_times": {"this_property": ["Our DFT code, r²SCAN single point with density of states (6 atoms, 484 k-points, 2,800-point k-mesh for the density of states): 28 s on 4 vCPUs (AMD EPYC)."]}}